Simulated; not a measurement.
{"formula": "ZrSb", "space_group": "P2_13", "property": "relaxed structure and formation energy", "method": {"name": "r²SCAN", "program": "dft", "known_error": "On compounds other than oxides and halides in our tests, it missed measured formation enthalpies by 0.06 eV per atom and volumes by 1.6% on average. Its competing phases and elements may have used one too. Put on one zero, their energies agreed within 0.13 meV per atom in nine of ten, but about one magnetic run in fifty ended in another state."}, "notes": ["A learned potential took the relaxation's first steps, and DFT finished it. No distortion of lower symmetry was looked for, except any that an order of spins or orbitals brings, so the crystal may be unstable against one.", "The values with spin–orbit coupling rest on a further run, with no atom moved. All the others leave it out.", "The hull is built from a list of measured and predicted phases of these elements, in the same method. Most of those were relaxed by a learned potential and then loosely by DFT, which in a few left the potential's cell as it was.", "In our tests the cohesive energies of 22 transition metals missed by 0.4 eV per atom on average, and a compound carries its elements' errors in proportion.", "The states at the Fermi level are averaged over about 0.1 eV.", "The formation energy is relative to ω-Zr (lower in r²SCAN than its usual form) and rhombohedral Sb.", "A real form can lie above another if it is made at high pressure or temperature. DFT can also misrank two forms, as r²SCAN puts rutile above anatase, and hcp Co above bcc."], "values": {"formation_energy_eV_per_atom": -0.805, "energy_above_hull_meV_per_atom": 9, "cohesive_energy_eV_per_atom": 4.92, "band_gap_eV": 0.0, "states_at_fermi_level_per_eV_per_atom": 0.44, "unenhanced_sommerfeld_coefficient_mJ_per_K2_per_mol_of_atoms": 1.03, "density_g_per_cm3": 7.75, "volume_Å3_per_atom": 22.83, "magnetic_order": "none", "formation_energy_with_spin_orbit_eV_per_atom": -0.805, "band_gap_with_spin_orbit_eV": 0.0, "states_at_fermi_level_with_spin_orbit_per_eV_per_atom": 0.43, "dimensions_of_bonding": 3, "is_polar": false, "nearest_neighbours_Å": {"Zr–Sb": 2.96}, "neighbours": {"Zr": "7 Sb (1 at 2.96, 3 at 2.98 and 3 at 3.13 Å) and 6 Zr at 3.49 Å", "Sb": "7 Zr (1 at 2.96, 3 at 2.98 and 3 at 3.13 Å) and 6 Sb at 3.51 Å"}, "lowest_mixture_of_other_formulas": [{"formula": "Zr10Sb7", "space_group": "P-31m", "share_of_atoms": 0.618, "formation_energy_eV_per_atom": -0.831, "structure_is_from": "our own calculations"}, {"formula": "Zr5Sb9", "space_group": "P4/n", "share_of_atoms": 0.382, "formation_energy_eV_per_atom": -0.663, "structure_is_by_analogy": true}], "energy_above_that_mixture_meV_per_atom": -38}, "structure": {"cell": {"a": 5.674}, "sites": [["Zr", "4a", 0.1064, 0.1064, 0.1064], ["Sb", "4a", 0.4073, 0.4073, 0.4073]], "relaxed_in": "r²SCAN", "before_relaxation": {"source": "a calculated one from the Materials Project", "space_group": "P2_13", "cell": {"a": 5.671}, "sites": [["Zr", "4a", 0.1066, 0.1066, 0.1066], ["Sb", "4a", 0.4068, 0.4068, 0.4068]]}}, "notes_on_the_results": {"notes": ["The crystal lies 9 meV per atom above another structure of this formula, one from the Materials Project in space group Cmcm. That structure has a formation energy of −0.814 eV per atom and 23.8 Å³ per atom, and is listed with 12 atoms in its primitive cell. On its own mesh of k-points, that structure's gap is zero in r²SCAN (a full calculation may find another magnetic order, and a gap that differs by about 1 eV). The Materials Project or the COD lists a sample in that space group.", "The relaxed crystal is itself among the listed phases, one from the Materials Project, and the Materials Project or the COD lists a sample in its space group.", "No lower state came from starting with parallel spins."]}, "run_times": {"relaxation_and_ground_state": ["r²SCAN single point, 5 runs (8 atoms): from 7 s (250 k-points, light settings) to 15 s (250 k-points, spin-polarised, light settings) on 4 vCPUs (AMD EPYC), summing to 62 s.", "r²SCAN relaxation (8 atoms, 250 k-points, 5 steps): 18 s on 4 vCPUs (AMD EPYC).", "r²SCAN single point with band energies (8 atoms, 250 k-points, bands at 69 k-points): 19 s on 4 vCPUs (AMD EPYC).", "r²SCAN single point with density of states (8 atoms, 5×5×5 k-mesh, 10×10×10 k-mesh for the density of states): 14 s on 4 vCPUs (AMD EPYC).", "r²SCAN+SOC single point with density of states (8 atoms, 5×5×5 k-mesh, 10×10×10 k-mesh for the density of states): 19 s on 16 vCPUs (AMD EPYC).", "Together these used 13 vCPU-minutes."]}}